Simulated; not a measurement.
{"formula": "Ca2Cu3O5", "space_group": "Immm", "property": "Bader charges", "method": {"name": "r²SCAN+U (U = 3 eV on Cu), with Bader's analysis of the density", "program": "our DFT code", "known_error": "In our tests on over 100 crystals, our DFT code's and VASP's mean charges of an element differed by 0.01 e in the median, and by about 0.3 e at most, in perchlorates, where our DFT code's match a calculation with all the electrons."}, "notes": ["Sites are numbered by element in the order of the structure's list, and are given only where an element's atoms differ by 0.05 e or more.", "A Bader charge is not an oxidation state: in a salt it's usually smaller, and in an alloy it also counts how the atoms share the space.", "Our own script averages the atoms' charges, and gives any maximum of the density on a bond between two like atoms of a non-metal or metalloid to those atoms.", "The remaining notes are on the crystal's structure and ground state.", "In our tests on ten oxides and oxychlorides of divalent Cu, the gap in r²SCAN with a U missed measured ones by 0.4 eV on average, and was from 1.0 too narrow to 0.4 too wide.", "r²SCAN+U can choose the wrong magnetic order, or give one to a crystal that really has none."], "caution": "The crystal's structure or ground state is in some doubt; see the notes after the results.", "structure": {"cell": {"a": 3.151, "b": 3.86, "c": 18.509}, "sites": [["Ca", "4i", 0, 0, 0.3966], ["Cu", "2a", 0, 0, 0], ["Cu", "4i", 0, 0, 0.2094], ["O", "2d", 0.5, 0, 0.5], ["O", "4i", 0, 0, 0.1035], ["O", "4j", 0.5, 0, 0.2902]], "relaxed_in": "r²SCAN+U (U = 3 eV on Cu)", "starting_structure": "a calculated one from the Open Quantum Materials Database"}, "values": {"mean_charges_e": {"Ca": 1.58, "Cu": 1.09, "O": -1.29}, "charges_of_unlike_sites_e": {"Cu1": 1.02, "Cu2": 1.13}, "mean_basin_volumes_Å3": {"Ca": 11.2, "Cu": 10.1, "O": 12.0}}, "ground_state": {"method": "r²SCAN+U", "program": "our DFT code", "energy_above_hull_meV_per_atom": 52, "magnetic_order": "antiferromagnetic"}, "notes_on_the_results": {"notes": ["The remaining notes are on the crystal's structure and ground state.", "Another structure of this formula, one built by analogy in space group Cmmm, lies 22 meV per atom below the crystal."]}, "run_times": {"this_property": ["Our DFT code, r²SCAN+U single point with Bader charges (20 atoms, 160 k-points, spin-polarised): 34 s on 16 vCPUs (AMD EPYC)."]}}